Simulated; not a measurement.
{"material": "amorphous Al₀.₆Si₀.₄O₁.₇ on Si", "family": "amorphous insulators on silicon, germanium and other cubic channels", "design": {"channel": "Si", "host": "Al", "guest": "Si", "share": 0.4, "nitrogen": 0}, "what": "one periodic stack of amorphous Al₀.₆Si₀.₄O₁.₇ and Si(001), with two interfaces", "formula": "Al30O101Si108", "method": "A stack is periodic, with two abrupt interfaces on Si(001), and has no native oxide, interlayer, hydrogen or fixed charge. The insulator has just enough extra anions to take the electrons of the faces' cut bonds. The insulator was melted and quenched between the faces by the learned potential PET-MAD, with every mass set to 25 u, under restraints that keep the channel whole, its back bonds free of anions, the anions apart and the film unpolarised. Then r²SCAN relaxed it for up to about eight steps at one k-point, with the channel's inner planes held, and lined up the two sides by the potentials at their atoms. The insulator's edges are medians over 6 cells of the glass alone, which PET-MAD quenched and r²SCAN relaxed. They are from PBE0 with 1/ε∞ of exact exchange, in one snapshot of PET-MAD's zero-point and 300 K vibrations. The channel's edges are HSE06's at r²SCAN's lattice, with the valence edge raised as spin–orbit coupling raises r²SCAN's. The code is our DFT code, but for the channel's lattice and spin–orbit shift and the glass's ε∞, which are VASP's.", "check_against_measurements": {"summary": "This method failed its check, against internal photoemission from one group on 12 channels and photoemission from seven groups on silicon. Between channels, a change in the insulator's conduction edge over the channel's valence edge was 0.68 eV off (root mean square), where 0.5 was allowed and predicting no change gives 0.70. A change of insulator was 0.69 eV off for electrons, against 0.64, and 0.87 for holes, against 0.92. Without silica, both were about twice as far off as predicting no change. Against internal photoemission, the conduction edges of insulators other than silica lay 0.5 eV too low on silicon, on average, and 0.5 eV too high on germanium. Barriers for holes were 0.7 eV too high on average, and Al₂O₃'s and HfO₂'s on silicon 0.9 to 2.3 eV too high. Nine of the alloy channels weren't compared, SiGe among them. The channel's gap, which the barrier for electrons subtracts, is unchecked, as are the density, the permittivity and the bonds.", "properties": {}}, "caveats": ["The potential feels no long-range field, and it sets where the ions near the interface end up, and so the interface's dipole. Melting eight pairs again in r²SCAN moved their mean barriers by up to 0.7 eV, and the standard errors leave that out.", "A stack has a gap if r²SCAN gives it over 0.3 eV at its one k-point. The others are averaged in, and the mean is unsound if they are the majority.", "By our own rule, a cell is partly crystallised if its cations' strongest Bragg peak is over half a perfect crystal's. Glassy ones have 0.15 to 0.4 of it, and some lie between.", "The hybrid's gaps of these glasses can miss those of real films by about 2 eV either way. Silica's is 9.9 eV against a measured 8.9 (Afanas'ev and Stesmans, 2000)."], "why_null": "On silicon, melts by this potential put the conduction edges of Al₂O₃, AlN and ZrO₂ 0.9 to 1.7 eV below those from internal photoemission, so such melts' barriers are left null where the cations are mostly Al or mostly Zr.", "against_photoemission": "This very pair wasn't compared. In the check's Al₂O₃ on Si, the insulator's conduction edge over the channel's valence edge is 1.37 eV below the median of 4 series of measurements (whose values span 0.6 eV), and the barrier for holes is 1.87 eV above the median of 6 series of measurements (whose values span 1.0 eV). This design may miss by another amount.", "this_stack": {"electron_barrier_ev": null, "hole_barrier_ev": null, "r2scan_gap_at_one_k_point_ev": 0.735}, "mean_of_all_stacks": {"electron_barrier_ev": null, "hole_barrier_ev": null, "percent_with_a_gap": 90.0}, "partly_crystallised": false, "strongest_bragg_peak_of_the_cations": 0.21, "mean_atom_of_the_channel_faces": {"bonds_to_insulator_anions": 2.062, "bonds_to_insulator_cations": 0.0, "bonds_along_the_face": 0.0, "share_with_under_four_bonds": 0.0}, "largest_force_left_ev_angstrom": 0.139, "quench_ps": 13.8, "structure_from_learned_potential": {"lattice_angstrom": [[10.88, 0.0, 0.0], [0.0, 10.88, 0.0], [0.0, 0.0, 32.226]], "sites_fractional": [["Si", 0.0169, 0.0351, 0.4166], ["Si", 0.2349, 0.2215, 0.4411], ["Si", 0.9628, 0.4532, 0.4103], ["Si", 0.2421, 0.7326, 0.4304], ["Si", 0.5733, 0.0367, 0.4347], ["Si", 0.7437, 0.2527, 0.4061], ["Si", 0.5107, 0.5338, 0.43], ["Si", 0.7289, 0.7338, 0.4262], ["Si", 0.1339, 0.3609, 0.378], ["Si", 0.3856, 0.1283, 0.393], ["Si", 0.1235, 0.8684, 0.3849], ["Si", 0.3734, 0.6306, 0.3828], ["Si", 0.6056, 0.3894, 0.3795], ["Si", 0.8779, 0.126, 0.3707], ["Si", 0.6301, 0.881, 0.3833], ["Si", 0.8675, 0.6259, 0.3815], ["Si", 0.0056, 0.2547, 0.3337], ["Si", 0.2567, 0.9996, 0.3437], ["Si", 0.9988, 0.7504, 0.3395], ["Si", 0.2503, 0.5025, 0.3389], ["Si", 0.491, 0.248, 0.3405], ["Si", 0.7477, 0.9946, 0.3359], ["Si", 0.4999, 0.7557, 0.34], ["Si", 0.7453, 0.5011, 0.3377], ["Si", 0.125, 0.125, 0.2954], ["Si", 0.375, 0.375, 0.2954], ["Si", 0.125, 0.625, 0.2954], ["Si", 0.375, 0.875, 0.2954], ["Si", 0.625, 0.125, 0.2954], ["Si", 0.875, 0.375, 0.2954], ["Si", 0.625, 0.625, 0.2954], ["Si", 0.875, 0.875, 0.2954], ["Si", 0.0, 0.0, 0.2532], ["Si", 0.25, 0.25, 0.2532], ["Si", 0.0, 0.5, 0.2532], ["Si", 0.25, 0.75, 0.2532], ["Si", 0.5, 0.0, 0.2532], ["Si", 0.75, 0.25, 0.2532], ["Si", 0.5, 0.5, 0.2532], ["Si", 0.75, 0.75, 0.2532], ["Si", 0.125, 0.375, 0.211], ["Si", 0.375, 0.125, 0.211], ["Si", 0.125, 0.875, 0.211], ["Si", 0.375, 0.625, 0.211], ["Si", 0.625, 0.375, 0.211], ["Si", 0.875, 0.125, 0.211], ["Si", 0.625, 0.875, 0.211], ["Si", 0.875, 0.625, 0.211], ["Si", 0.0, 0.25, 0.1688], ["Si", 0.25, 0.0, 0.1688], ["Si", 0.0, 0.75, 0.1688], ["Si", 0.25, 0.5, 0.1688], ["Si", 0.5, 0.25, 0.1688], ["Si", 0.75, 0.0, 0.1688], ["Si", 0.5, 0.75, 0.1688], ["Si", 0.75, 0.5, 0.1688], ["Si", 0.125, 0.125, 0.1266], ["Si", 0.375, 0.375, 0.1266], ["Si", 0.125, 0.625, 0.1266], ["Si", 0.375, 0.875, 0.1266], ["Si", 0.625, 0.125, 0.1266], ["Si", 0.875, 0.375, 0.1266], ["Si", 0.625, 0.625, 0.1266], ["Si", 0.875, 0.875, 0.1266], ["Si", 0.0052, 0.9953, 0.0823], ["Si", 0.2469, 0.2575, 0.0855], ["Si", 0.9971, 0.5004, 0.0829], ["Si", 0.2509, 0.7519, 0.0843], ["Si", 0.5, 0.9993, 0.0852], ["Si", 0.7608, 0.2461, 0.0835], ["Si", 0.5037, 0.4943, 0.0853], ["Si", 0.754, 0.7502, 0.0848], ["Si", 0.1205, 0.3727, 0.0404], ["Si", 0.3843, 0.1418, 0.0469], ["Si", 0.1348, 0.8753, 0.0379], ["Si", 0.3783, 0.6224, 0.0456], ["Si", 0.6397, 0.3791, 0.0438], ["Si", 0.8878, 0.1224, 0.0384], ["Si", 0.6255, 0.8715, 0.044], ["Si", 0.8833, 0.637, 0.0402], ["Si", 0.0389, 0.2198, 0.9931], ["Si", 0.2567, 0.0294, 0.0052], ["Si", 0.0295, 0.7322, 0.9925], ["Si", 0.2317, 0.523, 0.0051], ["Si", 0.5386, 0.232, 0.0039], ["Si", 0.7353, 0.0112, 0.0031], ["Si", 0.5221, 0.7221, 0.0036], ["Si", 0.7388, 0.5277, 0.0017], ["O", 0.7262, 0.121, 0.8908], ["O", 0.4492, 0.5009, 0.4743], ["O", 0.0709, 0.2289, 0.8648], ["O", 0.9371, 0.7638, 0.6421], ["O", 0.3624, 0.9922, 0.9716], ["O", 0.7391, 0.4855, 0.8112], ["O", 0.209, 0.241, 0.6781], ["O", 0.8071, 0.4792, 0.9609], ["O", 0.562, 0.6715, 0.8482], ["O", 0.1447, 0.7171, 0.5921], ["Al", 0.579, 0.8867, 0.7062], ["Al", 0.7164, 0.724, 0.8568], ["O", 0.7213, 0.2271, 0.8112], ["O", 0.1229, 0.1562, 0.7815], ["Si", 0.5486, 0.9974, 0.7872], ["O", 0.7729, 0.718, 0.805], ["O", 0.9153, 0.7527, 0.5575], ["O", 0.3173, 0.6322, 0.6422], ["Al", 0.1105, 0.8164, 0.6377], ["Al", 0.8286, 0.7719, 0.6024], ["Al", 0.4086, 0.328, 0.8435], ["O", 0.0049, 0.2624, 0.9461], ["O", 0.7754, 0.8594, 0.8812], ["O", 0.8901, 0.1677, 0.6058], ["O", 0.7298, 0.3558, 0.5907], ["O", 0.5117, 0.2856, 0.9588], ["O", 0.4465, 0.9722, 0.704], ["O", 0.4745, 0.7062, 0.5985], ["Al", 0.1945, 0.3943, 0.5681], ["O", 0.1883, 0.9864, 0.8365], ["O", 0.3004, 0.9993, 0.5488], ["Al", 0.481, 0.6363, 0.7281], ["Al", 0.453, 0.4717, 0.5272], ["O", 0.7898, 0.3126, 0.6667], ["O", 0.0096, 0.3169, 0.6973], ["Al", 0.2109, 0.8505, 0.8682], ["O", 0.219, 0.3612, 0.4634], ["O", 0.3772, 0.7169, 0.7558], ["O", 0.1183, 0.4732, 0.528], ["Si", 0.948, 0.0827, 0.5022], ["O", 0.9449, 0.8879, 0.7724], ["O", 0.6462, 0.799, 0.5437], ["O", 0.6671, 0.1578, 0.4361], ["O", 0.0731, 0.026, 0.7063], ["O", 0.3044, 0.8357, 0.4598], ["O", 0.8489, 0.0032, 0.5314], ["Al", 0.8059, 0.3475, 0.7939], ["Si", 0.276, 0.4637, 0.9164], ["O", 0.5393, 0.1194, 0.7584], ["O", 0.5458, 0.3414, 0.5354], ["Al", 0.9058, 0.0215, 0.5849], ["O", 0.376, 0.3668, 0.8959], ["O", 0.3598, 0.3832, 0.639], ["O", 0.3487, 0.1362, 0.6208], ["O", 0.2867, 0.8713, 0.6337], ["Si", 0.0467, 0.9297, 0.8155], ["O", 0.0833, 0.7688, 0.6959], ["O", 0.8439, 0.355, 0.4299], ["O", 0.4382, 0.4834, 0.826], ["O", 0.2756, 0.1387, 0.4829], ["Si", 0.1442, 0.4829, 0.4793], ["Al", 0.1462, 0.1544, 0.7241], ["O", 0.4557, 0.7699, 0.9615], ["O", 0.5366, 0.9444, 0.9138], ["O", 0.0396, 0.8292, 0.8574], ["Si", 0.8775, 0.3959, 0.6954], ["O", 0.6265, 0.6226, 0.9888], ["O", 0.6606, 0.1422, 0.6251], ["O", 0.9868, 0.7729, 0.9457], ["O", 0.4038, 0.9562, 0.7948], ["O", 0.1575, 0.8715, 0.7764], ["O", 0.2995, 0.7502, 0.8357], ["O", 0.9012, 0.3904, 0.8856], ["O", 0.2387, 0.2473, 0.5552], ["Si", 0.4353, 0.1081, 0.7222], ["O", 0.0409, 0.9231, 0.5956], ["Si", 0.6579, 0.16, 0.8494], ["Al", 0.7965, 0.8263, 0.7667], ["Al", 0.3633, 0.9894, 0.6025], ["O", 0.6317, 0.1175, 0.9954], ["O", 0.3294, 0.4961, 0.5637], ["Al", 0.3983, 0.6315, 0.8544], ["O", 0.4501, 0.219, 0.6901], ["O", 0.7759, 0.9335, 0.6049], ["O", 0.6388, 0.8954, 0.7601], ["Al", 0.4198, 0.7716, 0.6448], ["Si", 0.6688, 0.4119, 0.549], ["O", 0.9077, 0.2221, 0.4986], ["Si", 0.6569, 0.9941, 0.6307], ["O", 0.9537, 0.3017, 0.7976], ["Si", 0.2228, 0.1245, 0.5295], ["O", 0.1335, 0.6238, 0.9863], ["O", 0.1167, 0.8385, 0.5184], ["O", 0.3002, 0.4593, 0.9654], ["O", 0.8285, 0.704, 0.7294], ["Si", 0.4167, 0.8962, 0.9378], ["O", 0.7806, 0.7984, 0.4674], ["O", 0.1044, 0.1514, 0.4305], ["O", 0.8152, 0.4284, 0.7415], ["O", 0.5219, 0.7458, 0.688], ["O", 0.2972, 0.8669, 0.9102], ["Si", 0.6056, 0.6904, 0.5743], ["Al", 0.6948, 0.9754, 0.9121], ["Al", 0.9147, 0.7781, 0.8984], ["O", 0.5431, 0.2507, 0.8636], ["O", 0.9975, 0.4675, 0.4626], ["Si", 0.3278, 0.5042, 0.6683], ["Al", 0.273, 0.09, 0.7996], ["Al", 0.7144, 0.8905, 0.5054], ["O", 0.6012, 0.5916, 0.7613], ["O", 0.1491, 0.1188, 0.9858], ["Al", 0.7647, 0.5835, 0.7642], ["O", 0.6381, 0.4564, 0.8954], ["O", 0.076, 0.0846, 0.529], ["Al", 0.3121, 0.8195, 0.7866], ["Al", 0.2762, 0.8532, 0.5125], ["O", 0.6919, 0.9521, 0.6775], ["O", 0.9626, 0.0519, 0.8253], ["O", 0.1858, 0.6118, 0.4579], ["O", 0.3134, 0.5935, 0.8968], ["O", 0.922, 0.5257, 0.6778], ["Si", 0.7712, 0.2449, 0.6212], ["Si", 0.0537, 0.8003, 0.5602], ["O", 0.1379, 0.4246, 0.9048], ["O", 0.1896, 0.4787, 0.6868], ["O", 0.3427, 0.7356, 0.5376], ["O", 0.5905, 0.5518, 0.5525], ["O", 0.9474, 0.0029, 0.4603], ["Al", 0.3103, 0.6534, 0.5812], ["O", 0.707, 0.676, 0.6104], ["O", 0.1104, 0.3823, 0.6161], ["O", 0.7723, 0.9544, 0.9587], ["Al", 0.939, 0.6801, 0.6874], ["O", 0.5184, 0.9409, 0.6185], ["Al", 0.5393, 0.3431, 0.9114], ["Al", 0.5863, 0.5383, 0.8148], ["Al", 0.7917, 0.4871, 0.9074], ["O", 0.3334, 0.2196, 0.8187], ["Si", 0.1189, 0.3645, 0.6649], ["Si", 0.0226, 0.1901, 0.8191], ["Si", 0.0249, 0.3261, 0.9008], ["Al", 0.0656, 0.8893, 0.7314], ["O", 0.5978, 0.9765, 0.4801], ["O", 0.4284, 0.5085, 0.7036], ["O", 0.6243, 0.6303, 0.4382], ["O", 0.2984, 0.1132, 0.7425], ["O", 0.8251, 0.6403, 0.8874], ["O", 0.6111, 0.0252, 0.8305], ["Al", 0.8778, 0.3689, 0.4851], ["O", 0.7722, 0.4392, 0.5152], ["Si", 0.3504, 0.2415, 0.6537]]}, "structure_after_r2scan": {"lattice_angstrom": [[10.88, 0.0, 0.0], [0.0, 10.88, 0.0], [0.0, 0.0, 32.226]], "sites_fractional": [["Si", 0.0107, 0.0291, 0.4145], ["Si", 0.2253, 0.2215, 0.4374], ["Si", 0.958, 0.446, 0.4085], ["Si", 0.2352, 0.726, 0.428], ["Si", 0.5658, 0.03, 0.432], ["Si", 0.7387, 0.2433, 0.404], ["Si", 0.5081, 0.526, 0.4262], ["Si", 0.7247, 0.7252, 0.4236], ["Si", 0.1332, 0.3566, 0.3784], ["Si", 0.3828, 0.1241, 0.3938], ["Si", 0.1192, 0.8638, 0.3839], ["Si", 0.3699, 0.6263, 0.3817], ["Si", 0.6037, 0.3832, 0.3781], ["Si", 0.8751, 0.121, 0.3687], ["Si", 0.6273, 0.876, 0.3822], ["Si", 0.8663, 0.6205, 0.3806], ["Si", 0.0034, 0.2527, 0.3334], ["Si", 0.255, 0.9974, 0.3436], ["Si", 0.9961, 0.7471, 0.3385], ["Si", 0.2471, 0.4992, 0.3382], ["Si", 0.4877, 0.2433, 0.3398], ["Si", 0.7441, 0.9904, 0.3348], ["Si", 0.4973, 0.7525, 0.3391], ["Si", 0.743, 0.4976, 0.3369], ["Si", 0.125, 0.125, 0.2954], ["Si", 0.375, 0.375, 0.2954], ["Si", 0.125, 0.625, 0.2954], ["Si", 0.375, 0.875, 0.2954], ["Si", 0.625, 0.125, 0.2954], ["Si", 0.875, 0.375, 0.2954], ["Si", 0.625, 0.625, 0.2954], ["Si", 0.875, 0.875, 0.2954], ["Si", 0.0, 0.0, 0.2532], ["Si", 0.25, 0.25, 0.2532], ["Si", 0.0, 0.5, 0.2532], ["Si", 0.25, 0.75, 0.2532], ["Si", 0.5, 0.0, 0.2532], ["Si", 0.75, 0.25, 0.2532], ["Si", 0.5, 0.5, 0.2532], ["Si", 0.75, 0.75, 0.2532], ["Si", 0.125, 0.375, 0.211], ["Si", 0.375, 0.125, 0.211], ["Si", 0.125, 0.875, 0.211], ["Si", 0.375, 0.625, 0.211], ["Si", 0.625, 0.375, 0.211], ["Si", 0.875, 0.125, 0.211], ["Si", 0.625, 0.875, 0.211], ["Si", 0.875, 0.625, 0.211], ["Si", 0.0, 0.25, 0.1688], ["Si", 0.25, 0.0, 0.1688], ["Si", 0.0, 0.75, 0.1688], ["Si", 0.25, 0.5, 0.1688], ["Si", 0.5, 0.25, 0.1688], ["Si", 0.75, 0.0, 0.1688], ["Si", 0.5, 0.75, 0.1688], ["Si", 0.75, 0.5, 0.1688], ["Si", 0.125, 0.125, 0.1266], ["Si", 0.375, 0.375, 0.1266], ["Si", 0.125, 0.625, 0.1266], ["Si", 0.375, 0.875, 0.1266], ["Si", 0.625, 0.125, 0.1266], ["Si", 0.875, 0.375, 0.1266], ["Si", 0.625, 0.625, 0.1266], ["Si", 0.875, 0.875, 0.1266], ["Si", 0.0056, 0.9952, 0.082], ["Si", 0.249, 0.2545, 0.0851], ["Si", 0.9974, 0.4996, 0.0829], ["Si", 0.2508, 0.7511, 0.0838], ["Si", 0.5009, 0.998, 0.0853], ["Si", 0.7613, 0.2458, 0.084], ["Si", 0.5023, 0.4951, 0.0857], ["Si", 0.7542, 0.7497, 0.0843], ["Si", 0.1209, 0.371, 0.0403], ["Si", 0.3843, 0.1366, 0.0457], ["Si", 0.1343, 0.8741, 0.0368], ["Si", 0.3779, 0.6212, 0.0447], ["Si", 0.638, 0.3782, 0.045], ["Si", 0.8875, 0.1231, 0.0383], ["Si", 0.6256, 0.8715, 0.0433], ["Si", 0.8821, 0.634, 0.0393], ["Si", 0.0389, 0.2186, 0.9936], ["Si", 0.2556, 0.027, 0.0033], ["Si", 0.0294, 0.7286, 0.9925], ["Si", 0.2307, 0.5204, 0.0047], ["Si", 0.5406, 0.2301, 0.0054], ["Si", 0.7359, 0.012, 0.0029], ["Si", 0.5219, 0.7218, 0.0034], ["Si", 0.7339, 0.525, 0.0023], ["O", 0.727, 0.1097, 0.886], ["O", 0.4447, 0.488, 0.47], ["O", 0.0619, 0.2181, 0.8629], ["O", 0.9196, 0.7439, 0.6374], ["O", 0.3509, 0.9911, 0.9659], ["O", 0.7285, 0.4731, 0.8088], ["O", 0.1896, 0.2262, 0.6763], ["O", 0.793, 0.4685, 0.9605], ["O", 0.5623, 0.6536, 0.8539], ["O", 0.1268, 0.6988, 0.5878], ["Al", 0.5638, 0.8652, 0.7023], ["Al", 0.7114, 0.7227, 0.8564], ["O", 0.6994, 0.2201, 0.8078], ["O", 0.1166, 0.1505, 0.7801], ["Si", 0.5389, 0.9833, 0.7829], ["O", 0.7579, 0.7105, 0.8045], ["O", 0.9003, 0.7361, 0.5527], ["O", 0.2974, 0.6136, 0.6369], ["Al", 0.0928, 0.7971, 0.6334], ["Al", 0.8127, 0.7521, 0.5972], ["Al", 0.4002, 0.3108, 0.8436], ["O", 0.0026, 0.2578, 0.9456], ["O", 0.7763, 0.8529, 0.8813], ["O", 0.8719, 0.1486, 0.604], ["O", 0.7099, 0.3346, 0.5873], ["O", 0.5127, 0.2913, 0.9608], ["O", 0.4358, 0.9578, 0.7], ["O", 0.4605, 0.6826, 0.5948], ["Al", 0.178, 0.3809, 0.565], ["O", 0.184, 0.9711, 0.8329], ["O", 0.286, 0.988, 0.5451], ["Al", 0.4623, 0.6191, 0.7233], ["Al", 0.4387, 0.4504, 0.5218], ["O", 0.7675, 0.2959, 0.6634], ["O", 0.9868, 0.3052, 0.693], ["Al", 0.2116, 0.8366, 0.8647], ["O", 0.2115, 0.3556, 0.4655], ["O", 0.3476, 0.7012, 0.7463], ["O", 0.1026, 0.4691, 0.5271], ["Si", 0.936, 0.0701, 0.499], ["O", 0.9338, 0.8732, 0.7711], ["O", 0.6304, 0.7802, 0.5397], ["O", 0.6644, 0.1487, 0.4347], ["O", 0.0574, 0.0132, 0.7062], ["O", 0.2977, 0.8284, 0.4579], ["O", 0.8371, 0.9902, 0.5283], ["Al", 0.7906, 0.3343, 0.789], ["Si", 0.2726, 0.4542, 0.9154], ["O", 0.5277, 0.1053, 0.7543], ["O", 0.5316, 0.3209, 0.5306], ["Al", 0.8896, 0.0046, 0.5814], ["O", 0.3717, 0.3524, 0.8963], ["O", 0.3371, 0.3649, 0.6346], ["O", 0.3271, 0.115, 0.6196], ["O", 0.2693, 0.853, 0.6294], ["Si", 0.0404, 0.9134, 0.8131], ["O", 0.0644, 0.7562, 0.6916], ["O", 0.8397, 0.3464, 0.4275], ["O", 0.4449, 0.4654, 0.8289], ["O", 0.2673, 0.1339, 0.4801], ["Si", 0.1338, 0.4782, 0.4782], ["Al", 0.1351, 0.1388, 0.7229], ["O", 0.4538, 0.7699, 0.9613], ["O", 0.54, 0.9428, 0.9133], ["O", 0.0371, 0.8142, 0.8552], ["Si", 0.8544, 0.3824, 0.6915], ["O", 0.625, 0.6219, 0.9871], ["O", 0.6423, 0.121, 0.6218], ["O", 0.9861, 0.7648, 0.9447], ["O", 0.3957, 0.9376, 0.7901], ["O", 0.1454, 0.8549, 0.7736], ["O", 0.2965, 0.7338, 0.8308], ["O", 0.9003, 0.3845, 0.8849], ["O", 0.2218, 0.2333, 0.5536], ["Si", 0.4232, 0.0926, 0.7184], ["O", 0.0239, 0.9053, 0.592], ["Si", 0.6483, 0.1449, 0.8464], ["Al", 0.7853, 0.8114, 0.7648], ["Al", 0.3452, 0.972, 0.5983], ["O", 0.6323, 0.1173, 0.9924], ["O", 0.3166, 0.479, 0.5587], ["Al", 0.3968, 0.6199, 0.8516], ["O", 0.4311, 0.2051, 0.6867], ["O", 0.7592, 0.9143, 0.6], ["O", 0.6291, 0.8832, 0.7559], ["Al", 0.4029, 0.7536, 0.6396], ["Si", 0.6537, 0.3918, 0.5449], ["O", 0.8971, 0.2104, 0.4969], ["Si", 0.6398, 0.9723, 0.6261], ["O", 0.9354, 0.2825, 0.796], ["Si", 0.2102, 0.1143, 0.5254], ["O", 0.1329, 0.62, 0.9848], ["O", 0.1033, 0.8245, 0.5147], ["O", 0.2947, 0.4544, 0.9642], ["O", 0.8194, 0.6903, 0.7284], ["Si", 0.4171, 0.8927, 0.9356], ["O", 0.774, 0.7871, 0.4657], ["O", 0.0945, 0.1446, 0.4307], ["O", 0.7956, 0.4118, 0.7383], ["O", 0.501, 0.7297, 0.6826], ["O", 0.31, 0.8556, 0.9035], ["Si", 0.5902, 0.67, 0.5697], ["Al", 0.6982, 0.9709, 0.9123], ["Al", 0.9132, 0.7683, 0.8979], ["O", 0.5351, 0.2331, 0.8645], ["O", 0.9884, 0.4598, 0.4614], ["Si", 0.3078, 0.4875, 0.6639], ["Al", 0.265, 0.0767, 0.797], ["Al", 0.6987, 0.876, 0.5019], ["O", 0.5874, 0.5955, 0.753], ["O", 0.1493, 0.1192, 0.9845], ["Al", 0.7373, 0.5729, 0.7627], ["O", 0.6393, 0.4365, 0.8908], ["O", 0.0649, 0.0703, 0.5252], ["Al", 0.3014, 0.802, 0.7812], ["Al", 0.2628, 0.8437, 0.5097], ["O", 0.6759, 0.9271, 0.6723], ["O", 0.959, 0.0371, 0.8229], ["O", 0.1764, 0.6063, 0.4563], ["O", 0.31, 0.5808, 0.8935], ["O", 0.8961, 0.5126, 0.6737], ["Si", 0.7516, 0.2254, 0.6183], ["Si", 0.0384, 0.7835, 0.5557], ["O", 0.1371, 0.4129, 0.9015], ["O", 0.1699, 0.4633, 0.6828], ["O", 0.3284, 0.7281, 0.536], ["O", 0.5754, 0.5311, 0.5482], ["O", 0.9355, 0.9925, 0.4569], ["Al", 0.2945, 0.6353, 0.5765], ["O", 0.6926, 0.6553, 0.6054], ["O", 0.0918, 0.3665, 0.6128], ["O", 0.7767, 0.9558, 0.9584], ["Al", 0.9191, 0.666, 0.684], ["O", 0.5006, 0.9214, 0.6136], ["Al", 0.533, 0.3255, 0.9115], ["Al", 0.6015, 0.495, 0.8408], ["Al", 0.795, 0.48, 0.908], ["O", 0.333, 0.2018, 0.8167], ["Si", 0.0983, 0.3488, 0.6616], ["Si", 0.0131, 0.1775, 0.8175], ["Si", 0.0224, 0.3162, 0.8998], ["Al", 0.0514, 0.8728, 0.7288], ["O", 0.5865, 0.9677, 0.4778], ["O", 0.4091, 0.4907, 0.6986], ["O", 0.6202, 0.6223, 0.4363], ["O", 0.2871, 0.096, 0.7399], ["O", 0.8188, 0.6316, 0.8863], ["O", 0.6009, 0.0122, 0.8265], ["Al", 0.8705, 0.3573, 0.4827], ["O", 0.7609, 0.4217, 0.513], ["Si", 0.3295, 0.2247, 0.6507]]}, "definitions": "The barrier for holes is the channel's valence edge less the insulator's, and that for electrons is the insulator's conduction edge less the channel's. By our own rule, the glass's valence edge passes over one filled level for every 20 anions, which in oxides usually puts it 0.2 to 0.7 eV under the highest, and with nitrogen can put it further. Its conduction edge passes over up to as many empty levels that are spread over fewer than ten atoms.", "run_times": ["r²SCAN and HSE06 on the channel's crystal in our DFT code (8 atoms): 26 s on 16 vCPUs (Intel Xeon).", "melt, quench and vibrations of the glass with PET-MAD, 6 runs (116 atoms): 2,317 to 2,415 s each on 4 vCPUs (AMD EPYC).", "r²SCAN relaxation of the glass in our DFT code, 6 runs (116 atoms): 118 to 211 s each on 16 vCPUs (AMD EPYC, Intel Xeon).", "levels of the glass in our DFT code, once with HSE06 and twice with dielectric-dependent PBE0, 6 runs (116 atoms): 167 to 314 s each on 16 vCPUs (AMD EPYC, Intel Xeon).", "melt and quench of the insulator on the channel with PET-MAD, 10 runs (239 atoms): 591 to 939 s each on 16 vCPUs (Intel Xeon).", "r²SCAN relaxation of the stack in our DFT code, 10 runs (239 atoms): 81 to 166 s each on 16 vCPUs (AMD EPYC)."]}